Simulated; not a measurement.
{"formula": "Rb2UIBr5", "space_group": "Cm", "property": "band gap", "method": {"name": "HSE06, without phonons or spin–orbit coupling", "program": "dft", "known_error": "We have no test on such magnets, and in our tests on four magnetic dioxides of actinides HSE06 missed the measured gap by 0.3 eV on average."}, "notes": ["The least direct gap is taken within one spin.", "Spin–orbit coupling, which is left out, splits a partly filled f shell, and may change this gap markedly.", "Coordinates of k are in the reciprocal axes of the conventional cell.", "The remaining notes are on the crystal's structure and ground state.", "The ground state's moments on uranium are the spins alone, without the orbital moments that spin–orbit coupling brings. The real moments on uranium, and their order, may be quite different, or they may vanish.", "An order of f orbitals can distort a crystal far more here than it really does.", "r²SCAN+U can choose the wrong magnetic order, or give one to a crystal that really has none."], "caution": "Some of these results are doubtful; see the notes after them.", "values": {"band_gap_eV": 2.95, "gap_type": "indirect", "valence_top_at": "Γ", "conduction_bottom_at": "zone-boundary point k = (0.5, 0.5, 0)", "least_direct_gap_eV": 2.99, "least_direct_gap_at": "Γ", "band_gap_with_spin_orbit_eV": null, "sizes_of_the_largest_moments_within_atomic_spheres_μB": {"U": 1.93}}, "structure": {"cell": {"a": 13.94, "b": 7.809, "c": 8.02, "beta": 124.63}, "sites": [["Rb", "2a", 0, 0, 0], ["Rb", "2a", 0.4888, 0, 0.4414], ["U", "2a", 0.2412, 0, 0.7288], ["I", "2a", 0.5015, 0, 0.913], ["Br", "2a", 0.0028, 0, 0.5619], ["Br", "4b", 0.2058, 0.2482, 0.4499], ["Br", "4b", 0.2839, 0.2492, 0.0119]], "relaxed_in": "r²SCAN+U (U = 1 eV on uranium)", "starting_structure": "a calculated one from the Alexandria database"}, "ground_state": {"method": "r²SCAN+U", "program": "dft", "energy_above_hull_meV_per_atom": 8, "band_gap_eV": 1.67, "band_gap_with_spin_orbit_eV": 1.47, "magnetic_order": "ferromagnetic", "kind_of_order_is_decided_in_this_method": false}, "notes_on_the_results": {"notes": ["Both edges belong to the majority spin.", "HSE06's state is the lower of two that were found with the d or f orbitals filled differently, by 1 meV per atom.", "HSE06 with spin–orbit coupling isn't set up here for magnets. The change that the coupling makes in r²SCAN+U would leave a gap of 2.75 eV, but what it does to this partly filled shell there needn't hold in HSE06.", "The remaining notes are on the crystal's structure and ground state.", "The crystal's relaxation moved far from the starting structure.", "The crystal's relaxation began in space group I4mm with 9 atoms in the primitive cell, and didn't keep that symmetry.", "The magnetic order is undecided, since the lowest states are too close to rank with confidence. The spins lie 7.8 Å or more apart and hardly couple, so they would be paramagnetic at all but the lowest temperatures.", "The gap depends on the order: in r²SCAN+U and on the same k-points, another state, with opposed spins and no net moment, has a gap that is 0.09 eV wider."]}, "run_times": {"this_property": ["HSE06 single point with band energies, 2 runs (9 atoms, 3×3×3 k-mesh, bands at 9 k-points, spin-polarised): 11 to 13 min each on 16 vCPUs (Intel Xeon).", "PBEsol+U single point, 2 runs (9 atoms, 2×2×2 k-mesh, spin-polarised): 9 s to 1.9 min each on 4 vCPUs (Intel Xeon).", "PBEsol+U search for the lowest filling of the orbitals (9 atoms, 2×2×2 k-mesh, spin-polarised, light settings): 2.6 min on 4 vCPUs (Intel Xeon).", "Together these used 6.6 vCPU-hours."]}}